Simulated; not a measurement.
{"formula": "ZrO", "space_group": "P-62m", "property": "Seebeck coefficient against doping and temperature", "of": {"carriers": "holes"}, "method": {"name": "Boltzmann equation at a constant relaxation time, on HSE06's bands with spin–orbit coupling, as our own script fitted them to its levels and r²SCAN's", "program": "The DFT code and BoltzTraP2 26.3.1", "known_error": "In our tests on five undoped semimetals at 300 K, it had the wrong sign in two, and missed the measured coefficients by 8 to 79 μV/K, while it gave another, Fe₂VAl, a false gap of about 1 eV. Our only test on a doped crystal whose bands overlap by over 0.1 eV in r²SCAN was Cu₃SbSe₄, which is really a semiconductor, and there it missed measured coefficients by up to 370 μV/K."}, "notes": ["BoltzTraP2 interpolated the bands from 181 k-points that symmetry leaves distinct, and misses further points near the edges by about 1 meV.", "Each mass is that of one parabolic band with as many holes and the same conductivity or Seebeck coefficient. Those are of the holes alone, and count the undoped crystal's own among them.", "The values without an axis are for grains of all orientations side by side.", "While one sign of carrier conducts, the coefficient depends on how the relaxation time changes with energy, and not on its length. The second set of values has scattering in proportion to the density of states, which in doped crystals missed measurements by more, nearly always falling short, and sometimes had the wrong sign. Among undoped semimetals it had the measured sign in CoSi, NbP, NbAs and TaAs, but on r²SCAN's bands not in Fe₂VAl.", "Doping only moves the Fermi level in the static crystal's bands, which is crude at 10²¹ per cm³. Phonon drag and polarons are left out, and whether the crystal can be so doped or so heated isn't calculated."], "caution": "Some of these results are doubtful; see the notes after them.", "values": {"net_doping_per_cm3": [1e+18, 1e+19, 1e+20, 1e+21], "seebeck_coefficient_microvolt_per_K": {"300 K": [-9, 4, 63, 28], "600 K": [-21, -10, 71, 55], "900 K": [-25, -17, 57, 81]}, "seebeck_coefficient_with_scattering_by_density_of_states_microvolt_per_K": {"300 K": [-90, -104, -82, 14], "600 K": [-70, -77, -109, 25], "900 K": [-62, -66, -93, 19]}, "seebeck_coefficient_by_axis_microvolt_per_K": {"a": {"300 K": [-47, -45, -5, 32], "600 K": [-69, -67, -24, 63], "900 K": [-77, -76, -42, 90]}, "c": {"300 K": [150, 157, 113, 26], "600 K": [160, 172, 166, 51], "900 K": [156, 166, 186, 77]}}, "conductivity_over_relaxation_time_1e18_per_ohm_m_s": {"300 K": [4.1, 4.1, 5.7, 35], "600 K": [6.1, 5.9, 6.8, 35], "900 K": [8.3, 8.2, 8.4, 34]}, "conductivity_over_relaxation_time_by_axis_1e18_per_ohm_m_s": {"a": {"300 K": [5.0, 4.7, 3.6, 17], "600 K": [7.2, 6.8, 5.1, 16], "900 K": [9.7, 9.3, 7.1, 16]}, "c": {"300 K": [2.4, 3.0, 9.8, 73], "600 K": [3.8, 4.2, 10, 72], "900 K": [5.6, 6.0, 11, 69]}}, "undoped_seebeck_coefficient_microvolt_per_K": {"300 K": -10, "600 K": -22, "900 K": -26}, "undoped_seebeck_coefficient_with_scattering_by_density_of_states_microvolt_per_K": {"300 K": -88, "600 K": -69, "900 K": -62}, "undoped_seebeck_coefficient_by_axis_microvolt_per_K": {"a": {"300 K": -47, "600 K": -69, "900 K": -77}, "c": {"300 K": 148, "600 K": 159, "900 K": 155}}, "undoped_conductivity_over_relaxation_time_1e18_per_ohm_m_s": {"300 K": 4.2, "600 K": 6.1, "900 K": 8.3}, "undoped_conductivity_over_relaxation_time_by_axis_1e18_per_ohm_m_s": {"a": {"300 K": 5.1, "600 K": 7.3, "900 K": 9.7}, "c": {"300 K": 2.3, "600 K": 3.7, "900 K": 5.5}}, "undoped_carriers_of_each_sign_per_cm3": {"300 K": 1.7e+19, "600 K": 2.8e+19, "900 K": 4.4e+19}, "fermi_level_below_the_valence_band_top_eV": {"300 K": [-0.01, 0.0, 0.07, 0.34], "600 K": [-0.05, -0.04, 0.04, 0.33], "900 K": [-0.08, -0.07, 0.01, 0.32]}, "conductivity_mass_in_electron_masses": {"300 K": [0.7, 0.7, 0.71, 0.8], "600 K": [0.72, 0.72, 0.73, 0.81], "900 K": [0.74, 0.74, 0.75, 0.83]}, "seebeck_mass_in_electron_masses": {"300 K": [1.1, 1.1, 1.0, 0.92], "600 K": [1.0, 1.0, 1.0, 0.94], "900 K": [1.0, 1.0, 0.99, 0.97]}, "highest_power_factor_over_relaxation_time_1e10_W_per_m_K2_s": {"300 K": 4.2, "600 K": 13, "900 K": 23}, "doping_at_that_power_factor_per_cm3": {"300 K": 3e+20, "600 K": 5e+20, "900 K": 8e+20}, "seebeck_coefficient_at_that_power_factor_microvolt_per_K": {"300 K": 56, "600 K": 82, "900 K": 92}, "with_a_coefficient_of_at_least_100_microvolt_per_K": {"highest_power_factor_over_relaxation_time_1e10_W_per_m_K2_s": {"900 K": 22}, "doping_at_that_power_factor_per_cm3": {"900 K": 6e+20}, "seebeck_coefficient_at_that_power_factor_microvolt_per_K": {"900 K": 100}}, "overlap_of_these_bands_eV": 0.15}, "structure": {"cell": {"a": 5.285, "c": 3.192}, "sites": [["Zr", "1a", 0, 0, 0], ["Zr", "2d", "1/3", "2/3", 0.5], ["O", "3f", 0.4057, 0, 0]], "relaxed_in": "r²SCAN", "starting_structure": "a calculated one from the Materials Cloud three-dimensional crystals database, as copied in the data set Massive Atomic Diversity"}, "ground_state": {"method": "r²SCAN", "program": "dft", "energy_above_hull_meV_per_atom": 0, "magnetic_order": "none"}, "notes_on_the_results": {"notes": ["The bands are r²SCAN's, corrected by a fit to HSE06's own levels at 56 k-points. Near the edges the fit misses a point that is left out of it by about 1 meV, on average.", "The bands have an overlap of 0.15 eV, against an overlap of 0.39 eV in r²SCAN with spin–orbit coupling. A narrow gap or an overlap can change much with the method, and these results with it.", "Within 0.3 eV of their top, the valence bands have maxima at A (one valley). Valleys with a barrier of under 15 meV between them count as one.", "If the real crystal has a gap, even HSE06 may leave it too narrow or closed, since the structure was relaxed without one, which can move the bonds that set it.", "The undoped crystal's own electrons and holes change the coefficient by 10 μV/K or more up to 10²⁰ per cm³ at 300 K, up to 10²⁰ at 600 K and up to 10²⁰ at 900 K, and the second set's often at heavier doping and lower temperature too. Those values, of which some even have their sign reversed, hang on the overlap, and on giving electrons and holes the same relaxation time.", "The undoped values hang on the overlap, and the coefficient above all on the assumption that electrons and holes have the same relaxation time.", "The highest power factor is sought among the dopings of 10¹⁷ to 10²¹ per cm³ that give the coefficient the carriers' own sign, and leave the Fermi level within 0.5 eV of the overlap. At 300, 600 and 900 K its coefficient is under 100 μV/K in size, so the carriers' own conduction of heat would leave a poor thermoelectric.", "The remaining notes are on the crystal's structure and ground state.", "The ground state's bands, in r²SCAN, touch or overlap only slightly, and that functional can close a real gap."]}, "run_times": {"this_property": ["r²SCAN+SOC single point with band energies, 6 runs (6 atoms, 832 k-points): from 11 s (bands at 4 k-points) to 27 s (bands at 135 k-points) on 16 vCPUs, summing to 2.0 min.", "Gaussian-process model of a hybrid's correction to the bands, 3 runs: 2 s each on 4 vCPUs (Intel Xeon), summing to 6 s.", "HSE06+SOC single point with band energies, 2 runs (6 atoms, 112 k-points, light settings): 4.1 min (bands at 18 k-points) and 5.5 min (bands at 22 k-points) on 16 vCPUs (AMD EPYC).", "BoltzTraP2, band interpolation and Boltzmann transport (6 atoms, 6 bands, 181 irreducible k-points): 28 s on 4 vCPUs (Intel Xeon).", "BoltzTraP2, band interpolation and search for valleys (6 atoms, 6 bands, 181 irreducible k-points): 25 s on 4 vCPUs (Intel Xeon).", "Together these used 3.2 vCPU-hours."]}}